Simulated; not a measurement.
{"formula": "V2B3", "space_group": "Cmcm", "property": "plasma frequency and Fermi velocity", "method": {"name": "r²SCAN", "program": "The DFT code and BoltzTraP2 26.3.1", "known_error": "In our tests on 28 metals, its plasma frequencies missed the measured ones by 13% in the median and were mostly too high, most of all in the magnets Fe and FeSn, at 1.7 and 2.6 times the measured."}, "notes": ["BoltzTraP2 interpolated the bands from 2688 irreducible k-points. The sums over the Fermi surface are at 300 K, without spin–orbit coupling. The plasma frequency is Drude's, unscreened. All electrons are taken to have one mean free path λ, which isn't calculated. Correlations that make electrons heavier are left out."], "values": {"plasma_frequency_eV": 4.56, "rms_fermi_velocity_1e5_m_per_s": 4.08, "resistivity_times_mean_free_path_1e-16_ohm_m2": 10.3, "lowest_plasma_frequency_eV": 4.03, "highest_plasma_frequency_eV": 5.07, "resistivity_times_mean_free_path_along_best_axis_1e-16_ohm_m2": 8.21, "resistivity_times_mean_free_path_along_worst_axis_1e-16_ohm_m2": 13.3}, "structure": {"cell": {"a": 3.022, "b": 18.337, "c": 2.97}, "sites": [["V", "4c", 0, 0.0706, 0.25], ["V", "4c", 0, 0.7949, 0.25], ["B", "4c", 0, 0.3823, 0.25], ["B", "4c", 0, 0.4764, 0.25], ["B", "4c", 0, 0.669, 0.25]], "relaxed_in": "r²SCAN", "starting_structure": "a measured one from the Crystallography Open Database"}, "ground_state": {"method": "r²SCAN", "program": "dft", "energy_above_hull_meV_per_atom": 0, "magnetic_order": "none"}, "notes_on_the_results": {"notes": ["The plasma frequency is 5.07 eV along c, 4.52 along a and 4.03 along b, with a root mean square of 4.56.", "The resistivity times λ is 8.21 × 10⁻¹⁶ Ω m² along c, 10.7 along a and 13.3 along b, with a harmonic mean of 10.3."]}, "run_times": {"this_property": ["r²SCAN single point with band energies (10 atoms, 640 k-points, bands at 160 k-points): 24 s on 4 vCPUs (Intel Xeon).", "r²SCAN single point with band energies, 7 runs (10 atoms, 640 k-points): from 4 s (bands at 422 k-points) to 25 s (bands at 1,344 k-points) on 16 vCPUs, summing to 88 s.", "BoltzTraP2, band interpolation and Boltzmann transport, 4 runs (10 atoms, 5 bands): from 6 s (160 irreducible k-points) to 61 s (2,688 irreducible k-points) on 4 vCPUs (AMD EPYC), summing to 84 s.", "Together these used 31 vCPU-minutes."]}}